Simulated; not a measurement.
{"formula": "KTl2BSe3", "space_group": "P2_1/m", "property": "band gap", "method": {"name": "HSE06, without phonons or spin–orbit coupling, but for the values that name the coupling", "program": "dft", "known_error": "In our tests on 56 compounds of Tl, Pb or Bi, HSE06 without spin–orbit coupling missed the measured gap by 0.5 eV on average, and was usually too wide."}, "notes": ["HSE06's band edges were sought on its k-mesh, at points where the ground state's bands lie at or near their edges, and where its own levels pointed to a narrower gap. So a place that symmetry doesn't fix is usually taken from those bands, and is only rough.", "The change that spin–orbit coupling makes to the gap is from HSE06 made self-consistent with it.", "In our tests on 16 gaps under 4 eV, HSE06 with the coupling was 0.2 eV narrower than measured on average, and it can be 1 eV narrower in an ionic crystal.", "Coordinates of k are in the reciprocal axes of the conventional cell."], "values": {"band_gap_eV": 1.53, "gap_type": "direct", "valence_top_at": "near k = (0.05, 0, −0.45)", "conduction_bottom_at": "near k = (0.05, 0, −0.45)", "least_direct_gap_eV": 1.53, "band_gap_with_spin_orbit_eV": 1.3, "least_direct_gap_with_spin_orbit_eV": 1.3}, "structure": {"cell": {"a": 5.58, "b": 10.082, "c": 6.862, "beta": 96.5}, "sites": [["K", "2e", 0.221, 0.25, 0.0422], ["Tl", "4f", 0.2554, 0.5489, 0.6547], ["B", "2e", 0.6064, 0.25, 0.7355], ["Se", "2e", 0.3222, 0.25, 0.5371], ["Se", "4f", 0.2603, 0.5823, 0.1614]], "relaxed_in": "r²SCAN+rVV10", "starting_structure": "a calculated one, made by putting other elements into a structure from the Materials Project or the Crystallography Open Database and relaxing it with the learned potential PET-OMat"}, "ground_state": {"method": "r²SCAN+rVV10", "program": "dft", "energy_above_hull_meV_per_atom": 9, "band_gap_eV": 1.27, "band_gap_with_spin_orbit_eV": 1.05, "magnetic_order": "none"}, "run_times": {"this_property": ["HSE06 single point with band energies (14 atoms, 40 k-points, bands at 6 k-points): 28 s on 32 vCPUs (Intel Xeon).", "HSE06 single point with band energies (14 atoms, 12 k-points, bands at 2 k-points): 15 s on 16 vCPUs (Intel Xeon).", "HSE06+SOC single point with band energies (14 atoms, 12 k-points, bands at 2 k-points): 89 s on 32 vCPUs (Intel Xeon).", "Together these used 66 vCPU-minutes."]}}